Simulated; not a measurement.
{"material": "CaAl₂ on Ga₂AsSb(001)", "family": "metallic compounds on III–V and II–VI semiconductors", "design": {"semiconductor": "Ga2AsSb", "face": "(001)", "contact": "CaAl2"}, "name": "CaAl₂ on Ga₂AsSb(001)", "semiconductor": "Ga2AsSb", "semiconductor_face": "(001)", "contact": "CaAl2", "contact_structure": "relaxed from COD 1010450", "contact_space_group": "Fd-3m", "spin": "none, so any magnetic order is left out", "terminating_element": null, "segregated_element": null, "method": "Periodic cells of alternating semiconductor and contact, each with two interfaces and its own orientation of the contact, which takes the strain. The learned potential PET-MAD chose each cell's endings and arrangement. Our DFT code then relaxed all but the semiconductor's middle in r²SCAN (PAW, 480 eV). A barrier joins r²SCAN's Fermi level to the bulk's HSE06 band edges through the electrostatic potential in that middle, with spin–orbit coupling in the valence edge. It and the interface energy are means of the cell's two interfaces. The interface energy is against the bulk semiconductor and the strained contact, whose strain energy is the learned potential's, at the chemical potentials given, which are in the middle of any range that is left free, and against the pure element for any added atoms. That with no reservoir has each cell at the potentials that favour it least, of those that the two crystals allow with the difference between the two mixed elements held as given. A relaxation has settled once its forces are under 0.12 eV/Å and the next step promises under 0.03 eV, or once they are under 0.35 eV/Å and two steps have gained under 0.03 eV.", "check_against_measurements": {"summary": "This method failed its comparison with measurements on such contacts. Against 47 published barriers of cleanly laid contacts on III–V crystals, nearly all pure metals and two on an antimony-covered face, it was 0.30 eV off (root mean square), and 0.19 eV too low on average. The difference between two contacts on one crystal was 0.22 eV off, which is worse than the 0.17 eV of predicting none, though the difference between two semiconductors under one metal did beat that. These compounds, the ordered alloys and interface energies are unchecked. So these values are this method's, and aren't known to be a real contact's.", "properties": {}}, "notes": ["arsenic's chemical potential is against its layers as r²SCAN relaxed them, which lie much further apart than in grey arsenic", "every interface is clean and at 0 K; the search lets the outer 3 to 4 Å of each crystal mix, which for a reactive metal can take up most or all of the contact, as that may be only 11 Å thick", "the search is short and can miss the lowest arrangement, and the barriers have no image lowering or band bending", "the k-mesh is shifted to leave out the zone's centre, so states at a band's very edge aren't sampled; a negative barrier means that the Fermi level lies in the band, and its size is rough", "VASP supplied the band edges' small steps from the k-mesh to the true extrema, and the spin–orbit shift", "the two mixed elements' chemical potentials differ as the energies of formation of GaAs and GaSb do, or as nearly as the contact allows", "Ga₂AsSb is an ordered crystal, which stands for the alloy with equal parts", "a parent compound's calculated gap is 0.2 to 0.4 eV too narrow, so this crystal's is probably narrower than the real alloy's"], "caution": "Some of these results are doubtful; see the notes after them.", "electron_barrier_eV": -0.06, "hole_barrier_eV": 0.47, "hse06_band_gap_eV": 0.41, "interface_energy_J_per_m2": -0.18, "interface_energy_with_no_reservoir_J_per_m2": 0.25, "values_are": "means over the cells", "cells_without_a_result": 0, "barrier_standard_error_eV": 0.14, "barrier_standard_error_is": "from these cells' scatter", "chemical_potentials_against_the_elements_eV": {"Ga": -0.2, "As": -0.63, "Sb": -0.2, "Ca": -0.55, "Al": -0.27}, "cells": [{"contact_face": "(311)", "contact_strains_percent": [4.6, -5.4], "area_angstrom2": 52.3, "formula": "Al19As11Ca15Ga21Sb11", "electron_barrier_eV": -0.19, "hole_barrier_eV": 0.6, "interface_energy_J_per_m2": -0.23, "depth_of_the_deepest_atom_whose_bonding_differs_from_the_bulks_angstrom": 4.5, "k_mesh": [6, 4, 1], "largest_force_eV_per_angstrom": 0.086, "relaxation_settled": true, "thickest_mixed_layer_angstrom": 3.6, "contact_atoms": 34, "contact_atoms_over_3.6_angstrom_from_the_semiconductors": 15, "structure_from_the_learned_potential": {"lattice_angstrom": [[4.176, 4.176, 0.0], [-8.351, 4.176, 0.0], [-2.476, 3.622, 35.404]], "species": ["Ca", "Al", "Al", "Al", "Ca", "Al", "Al", "Sb", "Ca", "Sb", "Ca", "Ga", "Ca", "Ga", "Ga", "Ca", "As", "As", "As", "Ga", "Ga", "Ga", "Sb", "Sb", "Sb", "Ga", "Ga", "Ga", "As", "As", "As", "Ga", "Ga", "Ga", "Sb", "Sb", "Sb", "Ga", "Ga", "Ga", "As", "As", "As", "Ga", "Ga", "Ga", "Sb", "Sb", "Sb", "Ga", "Ga", "Ga", "Ca", "Ca", "Ca", "As", "As", "Al", "Al", "Ca", "Al", "Al", "Al", "Ca", "Al", "Ca", "Al", "Al", "Al", "Ca", "Al", "Ca", "Al", "Al", "Al", "Ca", "Al"], "cartesian_positions_angstrom": [[-3.839, 4.44, -14.622], [-7.15, 3.474, -14.434], [-0.899, 3.468, -14.329], [-2.919, 1.491, -14.303], [2.152, 2.673, -13.946], [-1.166, 5.909, -13.128], [-3.646, 6.427, -12.188], [-5.554, 4.384, -11.939], [-0.355, 1.079, -11.858], [0.684, 4.548, -11.204], [-2.442, 3.913, -10.909], [-2.688, 7.078, -9.918], [-5.585, 6.255, -9.433], [0.044, 0.53, -8.641], [-0.035, 3.15, -8.712], [-4.332, 2.072, -8.299], [-6.228, 4.256, -7.276], [2.048, 4.153, -7.335], [-2.134, 4.06, -7.586], [-2.148, 6.283, -5.923], [-6.25, 6.277, -5.859], [-2.052, 2.128, -5.928], [-4.176, 2.088, -4.326], [-4.176, 6.264, -4.326], [0.0, 2.088, -4.326], [-4.176, 4.176, -2.748], [0.0, 0.0, -2.748], [0.0, 4.176, -2.748], [-6.264, 4.176, -1.374], [2.088, 4.176, -1.374], [-2.088, 4.176, -1.374], [-2.088, 6.264, 0.0], [-6.264, 6.264, 0.0], [-2.088, 2.088, 0.0], [-4.176, 2.088, 1.579], [-4.176, 6.264, 1.579], [0.0, 2.088, 1.579], [-4.176, 4.176, 3.158], [0.0, 0.0, 3.158], [0.0, 4.176, 3.158], [-6.264, 4.176, 4.531], [2.088, 4.176, 4.531], [-2.088, 4.176, 4.531], [-2.111, 6.292, 5.901], [-6.287, 6.265, 5.9], [-2.079, 2.057, 5.899], [-4.174, 2.119, 7.527], [-4.191, 6.307, 7.539], [-0.012, 2.026, 7.573], [-0.804, 4.167, 8.924], [-3.378, 4.261, 8.937], [-8.218, 4.116, 9.229], [-2.341, 1.865, 10.342], [-6.34, 6.137, 10.536], [-1.966, 6.421, 10.913], [-4.069, 4.207, 11.297], [-0.085, 4.146, 11.382], [3.916, 4.112, 11.664], [-0.693, 2.266, 12.861], [-4.144, 5.846, 13.625], [-3.232, 2.866, 13.651], [-1.093, 4.889, 13.884], [-7.28, 4.828, 13.862], [1.867, 3.976, 13.991], [-5.579, 3.158, 15.025], [-0.677, 2.406, 15.982], [-5.982, 5.634, 16.268], [0.276, 5.616, 16.232], [-3.915, 7.729, 16.237], [-2.963, 4.674, 16.562], [1.982, 3.911, 17.436], [-5.611, 3.14, 18.369], [-2.605, 2.187, 18.652], [-4.66, 6.37, 18.685], [-0.47, 4.306, 18.689], [0.484, 1.244, 18.974], [-2.939, 4.685, 19.936]]}, "structure_relaxed_in_r2scan": {"lattice_angstrom": [[4.176, 4.176, 0.0], [-8.351, 4.176, 0.0], [-2.5, 3.635, 35.269]], "species": ["Ca", "Al", "Al", "Al", "Ca", "Al", "Al", "Sb", "Ca", "Sb", "Ca", "Ga", "Ca", "Ga", "Ga", "Ca", "As", "As", "As", "Ga", "Ga", "Ga", "Sb", "Sb", "Sb", "Ga", "Ga", "Ga", "As", "As", "As", "Ga", "Ga", "Ga", "Sb", "Sb", "Sb", "Ga", "Ga", "Ga", "As", "As", "As", "Ga", "Ga", "Ga", "Sb", "Sb", "Sb", "Ga", "Ga", "Ga", "Ca", "Ca", "Ca", "As", "As", "Al", "Al", "Ca", "Al", "Al", "Al", "Ca", "Al", "Ca", "Al", "Al", "Al", "Ca", "Al", "Ca", "Al", "Al", "Al", "Ca", "Al"], "cartesian_positions_angstrom": [[-3.813, 4.43, -14.573], [-7.129, 3.494, -14.462], [-0.896, 3.461, -14.281], [-2.875, 1.51, -14.215], [2.174, 2.669, -13.951], [-1.138, 5.886, -13.179], [-3.58, 6.473, -12.184], [-5.608, 4.352, -11.914], [-0.365, 1.099, -11.891], [0.701, 4.552, -11.244], [-2.429, 3.867, -11.035], [-2.728, 7.088, -9.909], [-5.63, 6.293, -9.468], [0.012, 0.534, -8.579], [-0.07, 3.134, -8.71], [-4.318, 2.074, -8.335], [-6.242, 4.242, -7.278], [2.032, 4.146, -7.306], [-2.144, 4.06, -7.587], [-2.138, 6.25, -5.937], [-6.249, 6.263, -5.861], [-2.061, 2.145, -5.931], [-4.176, 2.088, -4.326], [-4.176, 6.264, -4.326], [0.0, 2.088, -4.326], [-4.176, 4.176, -2.748], [0.0, 0.0, -2.748], [0.0, 4.176, -2.748], [-6.264, 4.176, -1.374], [2.088, 4.176, -1.374], [-2.088, 4.176, -1.374], [-2.088, 6.264, 0.0], [-6.264, 6.264, 0.0], [-2.088, 2.088, 0.0], [-4.176, 2.088, 1.579], [-4.176, 6.264, 1.579], [0.0, 2.088, 1.579], [-4.176, 4.176, 3.158], [0.0, 0.0, 3.158], [0.0, 4.176, 3.158], [-6.264, 4.176, 4.531], [2.088, 4.176, 4.531], [-2.088, 4.176, 4.531], [-2.107, 6.302, 5.898], [-6.282, 6.262, 5.925], [-2.084, 2.044, 5.916], [-4.187, 2.116, 7.519], [-4.178, 6.344, 7.525], [-0.012, 2.012, 7.569], [-0.806, 4.169, 8.903], [-3.397, 4.272, 8.904], [-8.257, 4.118, 9.268], [-2.327, 1.894, 10.363], [-6.343, 6.168, 10.544], [-1.937, 6.453, 11.019], [-4.054, 4.251, 11.272], [-0.064, 4.146, 11.376], [3.927, 4.138, 11.713], [-0.711, 2.296, 12.887], [-4.134, 5.817, 13.642], [-3.22, 2.809, 13.67], [-1.082, 4.867, 13.892], [-7.318, 4.84, 13.94], [1.875, 3.955, 14.04], [-5.612, 3.124, 15.01], [-0.686, 2.416, 15.984], [-5.961, 5.642, 16.236], [0.297, 5.63, 16.202], [-3.931, 7.7, 16.211], [-2.954, 4.661, 16.536], [1.996, 3.921, 17.395], [-5.62, 3.146, 18.352], [-2.617, 2.179, 18.601], [-4.652, 6.359, 18.625], [-0.455, 4.322, 18.631], [0.495, 1.227, 18.872], [-2.955, 4.695, 19.844]]}}, {"contact_face": "(111)", "contact_strains_percent": [4.6, 0.7], "area_angstrom2": 87.2, "formula": "Al37As25Ca24Ga40Sb21", "electron_barrier_eV": 0.22, "hole_barrier_eV": 0.19, "interface_energy_J_per_m2": -0.17, "k_mesh": [6, 2, 1], "largest_force_eV_per_angstrom": 0.106, "relaxation_settled": true, "thickest_mixed_layer_angstrom": 3.1, "contact_atoms": 61, "contact_atoms_over_3.6_angstrom_from_the_semiconductors": 38, "structure_from_the_learned_potential": {"lattice_angstrom": [[4.176, 4.176, 0.0], [-12.527, 8.351, 0.0], [2.574, -2.444, 41.441]], "species": ["Al", "Al", "Al", "Al", "Al", "Al", "Al", "Al", "Al", "Ca", "Ca", "Ca", "Al", "Al", "Al", "Sb", "As", "As", "As", "As", "As", "Ca", "Ga", "Ca", "Ca", "Ca", "Ga", "Ga", "Ga", "Ga", "Sb", "Sb", "Sb", "Sb", "Sb", "Ga", "Ga", "Ga", "Ga", "Ga", "As", "As", "As", "As", "As", "Ga", "Ga", "Ga", "Ga", "Ga", "Sb", "Sb", "Sb", "Sb", "Sb", "Ga", "Ga", "Ga", "Ga", "Ga", "As", "As", "As", "As", "As", "Ga", "Ga", "Ga", "Ga", "Ga", "Sb", "Sb", "Sb", "Sb", "Sb", "Ga", "Ga", "Ga", "Ga", "Ga", "As", "As", "As", "As", "As", "Ga", "Ga", "Ga", "Ga", "Ga", "Sb", "Sb", "Sb", "Sb", "Sb", "Ga", "Ga", "Ga", "Ga", "Ga", "As", "As", "As", "As", "Ca", "Ca", "Ca", "Ca", "Ca", "As", "Al", "Al", "Al", "Al", "Al", "Al", "Al", "Al", "Al", "Al", "Ca", "Ca", "Ca", "Al", "Al", "Al", "Ca", "Ca", "Ca", "Al", "Al", "Al", "Al", "Al", "Al", "Al", "Al", "Al", "Ca", "Ca", "Ca", "Al", "Al", "Al", "Ca", "Ca", "Ca"], "cartesian_positions_angstrom": [[-3.991, 7.873, -18.261], [-6.19, 5.716, -18.249], [-2.757, 2.264, -18.208], [-6.95, 8.571, -18.246], [-9.767, 9.153, -18.231], [0.062, 1.41, -18.193], [-7.64, 11.258, -18.215], [-0.666, 4.433, -18.088], [-1.336, 7.167, -18.039], [2.038, 3.759, -16.474], [-8.958, 6.491, -16.33], [-3.422, 4.867, -16.222], [-5.618, 7.492, -16.228], [-1.0, 2.624, -16.16], [-2.671, 8.104, -15.764], [-8.596, 9.698, -15.678], [-6.504, 6.053, -14.43], [-2.415, 2.325, -14.155], [1.841, 2.232, -13.989], [-2.525, 6.387, -13.856], [-6.289, 10.502, -13.852], [-0.247, 4.47, -13.588], [-8.264, 7.831, -13.374], [4.069, 4.183, -13.295], [-4.815, 8.164, -12.854], [-4.726, 4.251, -12.838], [-10.216, 9.574, -11.748], [-2.047, 2.933, -11.693], [-10.327, 7.018, -11.486], [-2.222, 5.578, -11.434], [-8.02, 6.272, -10.431], [0.091, 2.089, -10.346], [-4.464, 6.245, -10.247], [0.043, 6.286, -10.239], [-8.32, 10.473, -10.175], [-4.18, 8.433, -8.714], [-8.258, 8.274, -8.701], [0.059, 4.14, -8.663], [-0.073, 0.045, -8.631], [-4.25, 4.215, -8.604], [-10.421, 8.35, -7.352], [-2.133, 8.336, -7.256], [-6.228, 8.366, -7.275], [2.074, 4.19, -7.227], [-2.085, 4.183, -7.323], [-6.266, 10.461, -5.919], [-2.091, 6.253, -5.903], [-6.26, 6.272, -5.905], [-10.432, 10.404, -5.912], [-2.093, 2.123, -5.897], [-8.351, 6.264, -4.326], [0.0, 6.264, -4.326], [-4.176, 6.264, -4.326], [-8.351, 10.439, -4.326], [0.0, 2.088, -4.326], [-8.351, 8.351, -2.748], [-4.176, 4.176, -2.748], [-4.176, 8.351, -2.748], [0.0, 0.0, -2.748], [0.0, 4.176, -2.748], [-10.439, 8.351, -1.374], [-2.088, 8.351, -1.374], [-6.264, 8.351, -1.374], [2.088, 4.176, -1.374], [-2.088, 4.176, -1.374], [-6.264, 10.439, 0.0], [-2.088, 6.264, 0.0], [-6.264, 6.264, 0.0], [-10.439, 10.439, 0.0], [-2.088, 2.088, 0.0], [-8.351, 6.264, 1.579], [0.0, 6.264, 1.579], [-4.176, 6.264, 1.579], [-8.351, 10.439, 1.579], [0.0, 2.088, 1.579], [-8.351, 8.351, 3.158], [-4.176, 4.176, 3.158], [-4.176, 8.351, 3.158], [0.0, 0.0, 3.158], [0.0, 4.176, 3.158], [-10.439, 8.351, 4.531], [-2.088, 8.351, 4.531], [-6.264, 8.351, 4.531], [2.088, 4.176, 4.531], [-2.088, 4.176, 4.531], [-6.291, 10.432, 5.902], [-2.174, 6.291, 5.91], [-6.311, 6.261, 5.909], [-10.406, 10.437, 5.903], [-2.092, 2.079, 5.867], [0.003, 2.068, 7.466], [-0.008, 6.289, 7.467], [-8.4, 6.156, 7.501], [-8.354, 10.321, 7.545], [-4.246, 6.444, 7.579], [-3.536, 4.262, 8.735], [-0.008, 4.182, 9.011], [-12.4, 8.303, 9.0], [-8.466, 8.162, 9.154], [-3.889, 8.489, 9.413], [2.175, 4.203, 10.502], [-1.994, 4.298, 10.6], [-10.537, 8.274, 10.626], [-6.576, 8.068, 10.918], [0.03, 2.165, 11.39], [-4.291, 6.209, 11.279], [0.17, 6.332, 11.318], [-8.436, 10.309, 11.309], [-8.772, 6.138, 11.926], [-2.03, 8.135, 12.434], [2.334, 4.103, 13.036], [-6.844, 8.434, 13.67], [-0.245, 4.208, 14.138], [-3.993, 7.762, 14.146], [-2.365, 2.276, 14.208], [-5.956, 5.794, 14.173], [-9.557, 9.077, 14.18], [-7.49, 11.162, 14.216], [0.27, 1.354, 14.347], [-0.901, 6.896, 14.322], [-3.119, 4.956, 15.742], [2.37, 3.472, 15.963], [-8.807, 6.326, 15.701], [-0.825, 2.626, 16.452], [-7.898, 9.539, 16.401], [-2.242, 8.215, 16.331], [0.099, 5.881, 17.049], [-11.089, 8.585, 17.046], [-5.521, 7.26, 16.945], [0.763, 3.062, 18.759], [-6.214, 9.985, 18.657], [-4.791, 4.479, 18.664], [-2.005, 3.784, 18.699], [-8.983, 10.691, 18.73], [-7.584, 5.135, 18.624], [-1.312, 0.988, 18.758], [-8.294, 7.893, 18.673], [-2.713, 6.548, 18.666], [0.112, 5.86, 20.4], [-11.064, 8.61, 20.435], [-5.497, 7.211, 20.36], [2.413, 3.539, 21.015], [-8.762, 6.265, 20.92], [-3.171, 4.933, 20.989], [-0.829, 2.626, 21.619], [-7.842, 9.51, 21.53], [-2.261, 8.161, 21.538]]}, "structure_relaxed_in_r2scan": {"lattice_angstrom": [[4.176, 4.176, 0.0], [-12.527, 8.351, 0.0], [2.507, -2.289, 41.264]], "species": ["Al", "Al", "Al", "Al", "Al", "Al", "Al", "Al", "Al", "Ca", "Ca", "Ca", "Al", "Al", "Al", "Sb", "As", "As", "As", "As", "As", "Ca", "Ga", "Ca", "Ca", "Ca", "Ga", "Ga", "Ga", "Ga", "Sb", "Sb", "Sb", "Sb", "Sb", "Ga", "Ga", "Ga", "Ga", "Ga", "As", "As", "As", "As", "As", "Ga", "Ga", "Ga", "Ga", "Ga", "Sb", "Sb", "Sb", "Sb", "Sb", "Ga", "Ga", "Ga", "Ga", "Ga", "As", "As", "As", "As", "As", "Ga", "Ga", "Ga", "Ga", "Ga", "Sb", "Sb", "Sb", "Sb", "Sb", "Ga", "Ga", "Ga", "Ga", "Ga", "As", "As", "As", "As", "As", "Ga", "Ga", "Ga", "Ga", "Ga", "Sb", "Sb", "Sb", "Sb", "Sb", "Ga", "Ga", "Ga", "Ga", "Ga", "As", "As", "As", "As", "Ca", "Ca", "Ca", "Ca", "Ca", "As", "Al", "Al", "Al", "Al", "Al", "Al", "Al", "Al", "Al", "Al", "Ca", "Ca", "Ca", "Al", "Al", "Al", "Ca", "Ca", "Ca", "Al", "Al", "Al", "Al", "Al", "Al", "Al", "Al", "Al", "Ca", "Ca", "Ca", "Al", "Al", "Al", "Ca", "Ca", "Ca"], "cartesian_positions_angstrom": [[-4.036, 7.778, -18.147], [-6.203, 5.631, -18.161], [-2.79, 2.113, -18.156], [-6.99, 8.493, -18.248], [-9.798, 9.038, -18.275], [0.007, 1.331, -18.189], [-7.648, 11.199, -18.213], [-0.621, 4.329, -18.069], [-1.314, 7.066, -17.975], [2.037, 3.536, -16.495], [-9.041, 6.438, -16.264], [-3.399, 4.857, -16.186], [-5.677, 7.379, -16.189], [-1.105, 2.584, -16.175], [-2.648, 8.108, -15.762], [-8.311, 9.607, -15.93], [-6.504, 6.01, -14.365], [-2.401, 2.361, -14.098], [1.93, 2.375, -13.89], [-2.507, 6.406, -13.81], [-6.334, 10.417, -13.811], [-0.223, 4.489, -13.661], [-8.221, 8.14, -13.45], [4.126, 4.318, -13.374], [-4.736, 8.185, -12.829], [-4.659, 4.237, -12.81], [-10.208, 9.677, -11.706], [-1.976, 2.959, -11.642], [-10.291, 7.109, -11.515], [-2.144, 5.573, -11.408], [-8.019, 6.28, -10.4], [0.111, 2.074, -10.264], [-4.396, 6.25, -10.242], [0.104, 6.293, -10.228], [-8.244, 10.447, -10.174], [-4.203, 8.44, -8.716], [-8.263, 8.276, -8.674], [0.09, 4.147, -8.635], [-0.099, 0.004, -8.622], [-4.262, 4.217, -8.602], [-10.432, 8.346, -7.341], [-2.149, 8.334, -7.258], [-6.235, 8.353, -7.255], [2.08, 4.184, -7.187], [-2.085, 4.188, -7.324], [-6.265, 10.459, -5.917], [-2.092, 6.25, -5.904], [-6.259, 6.261, -5.902], [-10.433, 10.388, -5.903], [-2.09, 2.132, -5.894], [-8.351, 6.264, -4.326], [0.0, 6.264, -4.326], [-4.176, 6.264, -4.326], [-8.351, 10.439, -4.326], [0.0, 2.088, -4.326], [-8.351, 8.351, -2.748], [-4.176, 4.176, -2.748], [-4.176, 8.351, -2.748], [0.0, 0.0, -2.748], [0.0, 4.176, -2.748], [-10.439, 8.351, -1.374], [-2.088, 8.351, -1.374], [-6.264, 8.351, -1.374], [2.088, 4.176, -1.374], [-2.088, 4.176, -1.374], [-6.264, 10.439, 0.0], [-2.088, 6.264, 0.0], [-6.264, 6.264, 0.0], [-10.439, 10.439, 0.0], [-2.088, 2.088, 0.0], [-8.351, 6.264, 1.579], [0.0, 6.264, 1.579], [-4.176, 6.264, 1.579], [-8.351, 10.439, 1.579], [0.0, 2.088, 1.579], [-8.351, 8.351, 3.158], [-4.176, 4.176, 3.158], [-4.176, 8.351, 3.158], [0.0, 0.0, 3.158], [0.0, 4.176, 3.158], [-10.439, 8.351, 4.531], [-2.088, 8.351, 4.531], [-6.264, 8.351, 4.531], [2.088, 4.176, 4.531], [-2.088, 4.176, 4.531], [-6.249, 10.422, 5.922], [-2.117, 6.268, 5.905], [-6.232, 6.282, 5.922], [-10.405, 10.437, 5.908], [-2.086, 2.081, 5.869], [-0.002, 2.078, 7.458], [0.021, 6.367, 7.43], [-8.339, 6.148, 7.501], [-8.346, 10.327, 7.541], [-4.159, 6.364, 7.521], [-4.398, 4.243, 9.08], [-0.28, 4.244, 8.884], [-12.482, 8.317, 9.004], [-8.513, 8.162, 9.144], [-3.742, 8.395, 9.311], [2.083, 4.19, 10.482], [-2.09, 4.317, 10.525], [-10.594, 8.282, 10.625], [-6.649, 8.071, 10.967], [-0.118, 2.222, 11.274], [-4.34, 6.198, 11.299], [0.046, 6.351, 11.223], [-8.502, 10.337, 11.262], [-8.816, 6.084, 11.795], [-2.222, 8.2, 12.475], [2.246, 4.082, 12.996], [-6.984, 8.475, 13.617], [-0.255, 4.228, 14.161], [-4.02, 7.714, 14.193], [-2.456, 2.18, 14.231], [-6.005, 5.792, 14.191], [-9.658, 9.156, 14.199], [-7.545, 11.235, 14.209], [0.198, 1.461, 14.282], [-0.991, 6.922, 14.276], [-3.197, 4.971, 15.708], [2.3, 3.558, 15.959], [-8.898, 6.379, 15.628], [-0.894, 2.624, 16.441], [-7.997, 9.61, 16.36], [-2.27, 8.231, 16.332], [0.032, 5.908, 17.038], [-11.162, 8.663, 17.016], [-5.6, 7.3, 16.898], [0.683, 3.148, 18.726], [-6.285, 10.047, 18.555], [-4.874, 4.518, 18.61], [-2.07, 3.827, 18.648], [-9.051, 10.772, 18.676], [-7.668, 5.187, 18.575], [-1.389, 1.066, 18.707], [-8.354, 7.967, 18.549], [-2.799, 6.603, 18.616], [0.011, 5.922, 20.324], [-11.145, 8.711, 20.316], [-5.605, 7.293, 20.237], [2.345, 3.626, 20.923], [-8.848, 6.362, 20.764], [-3.287, 5.007, 20.874], [-0.901, 2.665, 21.575], [-7.91, 9.559, 21.422], [-2.332, 8.209, 21.46]]}}, {"contact_face": "(100)", "contact_strains_percent": [4.6, 4.6], "area_angstrom2": 69.7, "formula": "Al27As16Ca19Ga28Sb16", "electron_barrier_eV": -0.22, "hole_barrier_eV": 0.63, "interface_energy_J_per_m2": -0.15, "k_mesh": [4, 4, 1], "largest_force_eV_per_angstrom": 0.055, "relaxation_settled": true, "thickest_mixed_layer_angstrom": 0.0, "contact_atoms": 46, "contact_atoms_over_3.6_angstrom_from_the_semiconductors": 28, "structure_from_the_learned_potential": {"lattice_angstrom": [[8.351, 0.0, 0.0], [0.0, 8.351, 0.0], [3.853, 0.305, 37.414]], "species": ["Al", "Al", "Al", "Al", "Ca", "Ca", "Al", "Al", "Al", "Al", "Ca", "Ca", "Sb", "Ca", "Sb", "Ca", "Sb", "Sb", "Ga", "Ga", "Ga", "Ga", "As", "As", "As", "As", "Ga", "Ga", "Ga", "Ga", "Sb", "Sb", "Sb", "Sb", "Ga", "Ga", "Ga", "Ga", "As", "As", "As", "As", "Ga", "Ga", "Ga", "Ga", "Sb", "Sb", "Sb", "Sb", "Ga", "Ga", "Ga", "Ga", "As", "As", "As", "As", "Ga", "Ga", "Ga", "Ga", "Sb", "Sb", "Sb", "Sb", "Ga", "Ga", "Ga", "Ga", "As", "As", "As", "As", "Ca", "Ca", "Ca", "Al", "Al", "Al", "Ca", "Ca", "Al", "Al", "Al", "Al", "Ca", "Ca", "Al", "Al", "Al", "Al", "Ca", "Ca", "Al", "Al", "Al", "Al", "Ca", "Ca", "Al", "Al", "Al", "Al", "Ca", "Ca"], "cartesian_positions_angstrom": [[7.257, 0.98, -14.972], [3.081, 5.155, -14.972], [1.105, 3.164, -14.97], [5.281, 7.34, -14.969], [4.179, 2.071, -13.934], [8.354, 6.247, -13.935], [5.222, 5.175, -13.353], [1.048, 1.0, -13.353], [7.317, 3.139, -13.34], [3.142, 7.315, -13.34], [6.27, 8.342, -11.806], [2.095, 4.167, -11.806], [-0.001, 2.095, -10.48], [2.091, 8.358, -10.658], [4.175, 6.27, -10.479], [6.266, 4.183, -10.659], [0.006, 6.266, -10.39], [4.182, 2.09, -10.389], [8.259, 8.367, -8.662], [4.083, 4.192, -8.662], [0.096, 4.168, -8.661], [4.272, -0.008, -8.66], [6.265, 8.356, -7.244], [6.265, 4.18, -7.334], [2.089, 0.004, -7.334], [2.089, 4.181, -7.244], [6.266, 6.239, -5.901], [6.261, 2.124, -5.901], [2.085, 6.3, -5.901], [2.09, 2.064, -5.901], [8.351, 6.264, -4.326], [0.0, 2.088, -4.326], [4.176, 6.264, -4.326], [4.176, 2.088, -4.326], [0.0, 0.0, -2.748], [0.0, 4.176, -2.748], [4.176, 0.0, -2.748], [4.176, 4.176, -2.748], [6.264, 8.351, -1.374], [6.264, 4.176, -1.374], [2.088, 0.0, -1.374], [2.088, 4.176, -1.374], [6.264, 6.264, 0.0], [6.264, 2.088, 0.0], [2.088, 6.264, 0.0], [2.088, 2.088, 0.0], [8.351, 6.264, 1.579], [0.0, 2.088, 1.579], [4.176, 6.264, 1.579], [4.176, 2.088, 1.579], [0.0, 0.0, 3.158], [0.0, 4.176, 3.158], [4.176, 0.0, 3.158], [4.176, 4.176, 3.158], [6.264, 8.351, 4.531], [6.264, 4.176, 4.531], [2.088, 0.0, 4.531], [2.088, 4.176, 4.531], [6.302, 6.266, 5.918], [6.278, 2.092, 5.882], [2.051, 6.273, 5.923], [2.08, 2.078, 5.864], [0.018, 2.086, 7.46], [4.163, 2.035, 7.452], [4.177, 6.256, 7.49], [-0.001, 6.278, 7.586], [4.096, 4.117, 8.997], [8.187, 0.112, 9.128], [4.176, -0.009, 9.082], [0.11, 4.089, 9.09], [6.376, 4.126, 10.44], [1.975, 0.13, 10.616], [6.157, 0.092, 10.64], [2.109, 4.22, 10.608], [4.426, 6.08, 11.24], [8.251, 6.373, 11.411], [4.034, 2.147, 11.464], [0.766, 1.378, 12.703], [7.028, 3.35, 12.718], [2.67, 7.703, 12.983], [5.989, 0.251, 13.594], [1.813, 4.424, 13.578], [7.047, 5.458, 14.51], [4.953, 3.371, 14.502], [2.82, 1.472, 14.564], [0.582, 7.59, 14.558], [8.034, 2.381, 15.558], [3.893, 6.518, 15.518], [0.702, 5.504, 16.496], [4.908, 1.358, 16.496], [2.833, 3.436, 16.514], [6.978, 7.58, 16.52], [1.782, 0.279, 17.481], [5.948, 4.462, 17.486], [2.814, 5.516, 18.438], [6.995, 1.336, 18.457], [0.724, 3.412, 18.459], [4.892, 7.591, 18.444], [3.865, 2.374, 19.447], [8.039, 6.549, 19.45], [4.914, 5.503, 20.435], [0.736, 1.331, 20.428], [6.995, 3.414, 20.429], [2.814, 7.594, 20.426], [5.948, 0.279, 21.302], [1.78, 4.46, 21.303]]}, "structure_relaxed_in_r2scan": {"lattice_angstrom": [[8.351, 0.0, 0.0], [0.0, 8.351, 0.0], [3.833, 0.331, 37.384]], "species": ["Al", "Al", "Al", "Al", "Ca", "Ca", "Al", "Al", "Al", "Al", "Ca", "Ca", "Sb", "Ca", "Sb", "Ca", "Sb", "Sb", "Ga", "Ga", "Ga", "Ga", "As", "As", "As", "As", "Ga", "Ga", "Ga", "Ga", "Sb", "Sb", "Sb", "Sb", "Ga", "Ga", "Ga", "Ga", "As", "As", "As", "As", "Ga", "Ga", "Ga", "Ga", "Sb", "Sb", "Sb", "Sb", "Ga", "Ga", "Ga", "Ga", "As", "As", "As", "As", "Ga", "Ga", "Ga", "Ga", "Sb", "Sb", "Sb", "Sb", "Ga", "Ga", "Ga", "Ga", "As", "As", "As", "As", "Ca", "Ca", "Ca", "Al", "Al", "Al", "Ca", "Ca", "Al", "Al", "Al", "Al", "Ca", "Ca", "Al", "Al", "Al", "Al", "Ca", "Ca", "Al", "Al", "Al", "Al", "Ca", "Ca", "Al", "Al", "Al", "Al", "Ca", "Ca"], "cartesian_positions_angstrom": [[7.246, 0.955, -14.97], [3.057, 5.149, -14.957], [1.136, 3.163, -14.955], [5.317, 7.327, -14.962], [4.189, 2.064, -13.923], [8.356, 6.237, -13.914], [5.161, 5.186, -13.328], [1.003, 1.004, -13.349], [7.388, 3.092, -13.302], [3.216, 7.298, -13.314], [6.282, 8.349, -11.804], [2.103, 4.16, -11.808], [0.009, 2.105, -10.505], [2.088, 8.362, -10.681], [4.181, 6.276, -10.523], [6.264, 4.18, -10.684], [0.01, 6.262, -10.429], [4.188, 2.084, -10.422], [8.262, 8.358, -8.692], [4.085, 4.186, -8.694], [0.074, 4.171, -8.68], [4.254, -0.006, -8.683], [6.261, 8.356, -7.255], [6.253, 4.184, -7.318], [2.083, 0.006, -7.32], [2.084, 4.182, -7.257], [6.262, 6.242, -5.912], [6.263, 2.121, -5.915], [2.088, 6.296, -5.914], [2.086, 2.066, -5.914], [8.351, 6.264, -4.326], [0.0, 2.088, -4.326], [4.176, 6.264, -4.326], [4.176, 2.088, -4.326], [0.0, 0.0, -2.748], [0.0, 4.176, -2.748], [4.176, 0.0, -2.748], [4.176, 4.176, -2.748], [6.264, 8.351, -1.374], [6.264, 4.176, -1.374], [2.088, 0.0, -1.374], [2.088, 4.176, -1.374], [6.264, 6.264, 0.0], [6.264, 2.088, 0.0], [2.088, 6.264, 0.0], [2.088, 2.088, 0.0], [8.351, 6.264, 1.579], [0.0, 2.088, 1.579], [4.176, 6.264, 1.579], [4.176, 2.088, 1.579], [0.0, 0.0, 3.158], [0.0, 4.176, 3.158], [4.176, 0.0, 3.158], [4.176, 4.176, 3.158], [6.264, 8.351, 4.531], [6.264, 4.176, 4.531], [2.088, 0.0, 4.531], [2.088, 4.176, 4.531], [6.308, 6.262, 5.928], [6.276, 2.094, 5.899], [2.051, 6.271, 5.932], [2.088, 2.076, 5.881], [0.02, 2.084, 7.461], [4.17, 2.03, 7.458], [4.183, 6.255, 7.461], [0.002, 6.279, 7.573], [4.122, 4.13, 8.987], [8.199, 0.1, 9.131], [4.154, -0.026, 9.082], [0.123, 4.098, 9.091], [6.378, 4.139, 10.444], [2.0, 0.11, 10.601], [6.155, 0.087, 10.636], [2.13, 4.23, 10.594], [4.448, 6.078, 11.318], [8.266, 6.384, 11.461], [3.999, 2.133, 11.501], [0.768, 1.347, 12.822], [6.989, 3.378, 12.748], [2.656, 7.72, 12.982], [6.019, 0.269, 13.606], [1.804, 4.402, 13.6], [7.038, 5.495, 14.534], [4.921, 3.385, 14.524], [2.848, 1.455, 14.596], [0.606, 7.569, 14.593], [8.018, 2.397, 15.588], [3.894, 6.513, 15.532], [0.71, 5.498, 16.511], [4.91, 1.349, 16.514], [2.82, 3.453, 16.541], [6.953, 7.591, 16.54], [1.771, 0.291, 17.482], [5.936, 4.469, 17.501], [2.802, 5.528, 18.448], [6.988, 1.34, 18.462], [0.728, 3.421, 18.464], [4.883, 7.595, 18.448], [3.857, 2.376, 19.476], [8.034, 6.557, 19.472], [4.896, 5.528, 20.431], [0.691, 1.376, 20.429], [7.013, 3.381, 20.405], [2.827, 7.566, 20.414], [5.941, 0.285, 21.303], [1.771, 4.473, 21.315]]}}], "notes_on_the_results": {"notes": ["in cells 2 and 3 the two interfaces together are rich in the semiconductor's anions, as the search could choose among a face's endings and add atoms; a real contact with fewer to draw on could have another barrier", "at electron barriers under 0.19 eV the Fermi level is inside r²SCAN's own conduction band, whose electrons may hold the barrier up", "in 2 of its 3 cells the two crystals have mixed, so the interface isn't abrupt: the barrier there is that of the mixed layer found, and not of the contact's own crystal and face, and the interface energy includes the heat of that reaction, as far as this thin cell and short search let it go", "the search could add or remove atoms at the chemical potentials given, as if from a reservoir, and the interface energy includes what that gained; had the two crystals been their only source, with pure elements left over or the alloy's proportions shifted, the same cells would give 0.25 J/m², or less if those elements reacted in turn", "along (001) this ordered alloy is a stack of pure planes, and the search tried only three of each face's four endings, so which parent compound's layer meets the contact, and a surplus of up to a plane, may come from that limit or from only a slight preference"]}, "run_times": ["structure search with the learned potential PET-MAD, 3 runs (77 to 147 atoms): 492 to 677 s each on 16 vCPUs (AMD EPYC, Intel Xeon).", "r²SCAN relaxation in our DFT code, 3 runs (77 to 147 atoms): 76 to 687 s each on 16 vCPUs (AMD EPYC, Intel Xeon).", "r²SCAN single point in our DFT code (77 atoms): 198 s on 16 vCPUs (AMD EPYC).", "r²SCAN single point in our DFT code (147 atoms): 186 s on 60 vCPUs (AMD EPYC).", "r²SCAN single point in our DFT code (106 atoms): 122 s on 16 vCPUs (AMD EPYC)."]}